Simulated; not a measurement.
{"material": "amorphous Ge₄₉Sb₁₂Se₃₉", "family": "infrared chalcogenide glasses", "design": {"base": "Ge", "second": "Se", "second_percent": 39, "third": "Sb", "third_percent": 12, "fourth": null, "fourth_percent": 0}, "nominal_atomic_percent": {"Ge": 49.0, "Sb": 12.0, "Se": 39.0}, "method": "One cell of this glass, which learned potentials quenched from the melt and DFT then relaxed. One cell's values scatter about the glass's. The melts were cooled under a load, which was chosen to bring six trial glasses near their measured densities. So fast a quench leaves more disorder than a real glass has, and the composition may really crystallise or unmix. VASP then calculated the cells in r²SCAN+rVV10 at one k-point, without spin. A cell counts as relaxed if no force is over 0.15 eV/Å. A learned potential proposes how the ions follow a strain or a field, and directions in which it slides are pinned. That can leave one cell's modulus a fifth too high. The moduli are Voigt's averages, an upper bound. Neighbours are counted within 0.4 Å of the sum of their covalent radii but not across four-membered rings, and their means are over the atoms. The mean bond length averages each kind of bond's median. The formation energy is from the elements' crystals and molecules, whose runs had their own cutoff and k-meshes, with no correction. The electrons' responses are plain r²SCAN's. The spectrum is of independent electrons on a finer mesh, with the empty bands raised by HSE06's shift. Tauc's line is fitted where α is 100,000 to 400,000 per cm. The index is at 1550 nm, from that spectrum alone. The index leaves out the defects' absorption, below the Tauc gap or under 0.25 eV in r²SCAN. A nearly gapless cell's index can be a fifth from the others'.", "check_against_measurements": {"summary": "Against measurements on chalcogenide films and glasses, this method's mean error, and its root-mean-square error in a change, were: density 3% low and 4% (32 cases, and 1 with no value); Young's modulus 14% low and 20% (32 cases); index 7% high and 11% (18 cases); dielectric constant κ 4% high and 24% (8 cases, and 2 with no value); Tauc gap 22% low and 29% (27 cases). Over amorphous materials of all sorts, they were 1% high and 2% for 50 bond lengths, and 1% high and 13% for 53 coordination numbers. Between like materials the Tauc gap did no better than predicting no change. There were too few cases to judge dielectric constant κ. No formation energy or thermal conductivity was compared.", "properties": {"density": {"bar": "met", "least_change_taken_as_resolved": "10%"}, "Young's modulus": {"bar": "missed, with an error in a change of 20%, against a bar of 13% and 44% for predicting no change", "least_change_taken_as_resolved": "22%"}, "refractive index": {"bar": "missed, with an error in a change of 11%, against a bar of 3.5% and 22% for predicting no change", "least_change_taken_as_resolved": "13%"}, "mean bond length": {"bar": "missed, with an error in a change of 2.7% among films, against a bar of 2% and 22% for predicting no change", "least_change_taken_as_resolved": "4%"}, "mean coordination number": {"bar": "missed, with an error in a change of 13% (15% among films), against a bar of 10% and 69% for predicting no change", "least_change_taken_as_resolved": "17%"}}, "failed": {"Tauc gap, between like materials": "an error in a change of 29%, against a bar of 9% and 24% for predicting no change"}}, "atoms_in_the_cell": {"Ge": 49, "Sb": 12, "Se": 39}, "density_g_per_cm3": 5.079, "youngs_modulus_gpa": 33.252, "mean_coordination": 3.16, "mean_bond_length_angstrom": 2.542, "formation_energy_ev_per_atom": -0.043, "bulk_modulus_gpa": 26.427, "shear_modulus_gpa": 12.885, "failures": [], "structure_from_the_learned_potential": {"cubic_cell_side_angstrom": 13.863, "positions_angstrom": {"Ge": [[4.521, 4.939, 4.813], [11.827, 1.15, 2.016], [5.844, 8.731, 6.585], [2.008, 11.989, 6.859], [9.676, 3.685, 0.735], [13.036, 9.157, 1.644], [0.968, 13.497, 3.08], [1.921, 1.667, 4.139], [4.895, 5.143, 0.207], [0.516, 2.6, 5.953], [7.587, 12.305, 12.165], [12.159, 0.689, 13.42], [1.664, 2.172, 10.465], [10.339, 6.667, 9.927], [4.133, 1.479, 5.184], [10.156, 4.159, 9.482], [4.49, 13.777, 9.69], [4.569, 3.937, 2.427], [5.196, 10.498, 0.633], [2.552, 11.544, 3.048], [8.764, 5.46, 4.089], [5.916, 9.933, 4.366], [4.276, 3.331, 6.777], [11.464, 8.13, 8.219], [13.811, 12.622, 13.088], [2.863, 7.039, 11.377], [7.445, 5.574, 7.775], [6.412, 3.363, 8.045], [12.917, 3.339, 2.634], [4.772, 12.048, 3.921], [13.134, 1.501, 7.873], [9.853, 12.713, 0.742], [1.586, 2.358, 0.111], [10.758, 12.761, 10.173], [4.084, 13.068, 6.02], [9.501, 3.212, 5.415], [2.472, 8.158, 0.804], [5.573, 4.304, 11.682], [1.065, 4.379, 9.385], [2.028, 4.293, 7.008], [12.379, 12.976, 3.451], [0.157, 8.993, 6.916], [10.107, 9.089, 6.309], [9.651, 9.782, 11.452], [2.421, 9.34, 4.122], [6.849, 6.896, 0.171], [2.296, 12.507, 9.262], [11.634, 12.423, 7.686], [13.548, 12.405, 5.914]], "Sb": [[5.989, 13.363, 1.98], [0.074, 0.018, 10.064], [8.497, 12.597, 3.181], [10.862, 7.272, 4.248], [13.079, 6.117, 12.885], [1.797, 3.734, 2.396], [7.725, 7.391, 9.759], [10.281, 1.254, 11.562], [2.733, 9.392, 6.8], [4.882, 10.153, 10.62], [6.622, 6.461, 5.401], [6.096, 1.994, 3.471]], "Se": [[3.243, 2.054, 12.243], [7.864, 4.984, 1.876], [7.639, 1.938, 6.627], [1.641, 0.037, 0.728], [0.454, 6.451, 10.432], [8.337, 11.962, 9.972], [2.333, 10.31, 10.457], [8.237, 0.525, 13.124], [8.009, 9.173, 7.62], [2.44, 6.067, 5.398], [2.705, 10.863, 0.732], [6.508, 2.488, 10.283], [12.628, 3.679, 8.856], [0.165, 8.605, 13.303], [10.776, 7.306, 12.227], [5.21, 12.184, 12.407], [2.572, 5.614, 13.471], [13.083, 6.822, 6.981], [10.735, 8.637, 2.023], [13.429, 2.789, 12.793], [8.553, 10.651, 13.604], [3.052, 1.579, 8.517], [9.595, 1.845, 2.491], [11.582, 5.095, 1.714], [11.698, 11.082, 11.613], [9.91, 11.511, 6.314], [7.644, 5.558, 12.045], [0.822, 7.852, 2.951], [4.178, 5.411, 10.039], [13.013, 9.853, 8.909], [7.993, 10.002, 3.232], [13.071, 10.169, 5.069], [12.612, 3.878, 4.942], [5.619, 12.656, 7.765], [5.022, 8.606, 12.767], [10.935, 0.918, 7.284], [4.445, 8.36, 3.104], [12.604, 11.554, 1.288], [9.764, 5.126, 7.181]]}}, "structure_relaxed_by_dft": {"cubic_cell_side_angstrom": 13.835, "positions_angstrom": {"Ge": [[4.483, 4.967, 4.945], [11.717, 1.224, 1.858], [5.922, 9.137, 6.693], [2.231, 11.66, 7.001], [9.687, 3.866, 0.737], [13.236, 9.416, 2.143], [0.648, 13.109, 3.612], [1.807, 1.428, 4.178], [4.809, 5.124, 0.196], [0.524, 2.611, 5.928], [7.45, 12.545, 12.128], [12.023, 0.918, 13.226], [1.738, 2.037, 10.408], [10.296, 6.725, 10.027], [4.053, 1.379, 5.222], [10.092, 4.221, 9.46], [4.763, 13.565, 9.56], [4.536, 4.053, 2.506], [5.185, 10.44, 0.673], [2.457, 11.371, 3.069], [8.605, 5.616, 4.182], [6.014, 10.032, 4.309], [4.223, 3.218, 6.832], [11.473, 8.091, 8.262], [13.468, 12.687, 12.999], [2.864, 6.936, 11.429], [7.352, 5.662, 7.797], [6.378, 3.419, 8.002], [12.933, 3.335, 2.564], [4.708, 12.035, 3.79], [13.121, 1.463, 7.749], [9.806, 12.858, 0.684], [1.588, 2.042, 0.07], [10.724, 12.842, 9.945], [4.117, 12.915, 5.97], [9.455, 3.403, 5.376], [2.375, 8.071, 0.702], [5.555, 4.218, 11.65], [1.021, 4.283, 9.429], [1.999, 4.227, 7.107], [11.979, 12.923, 3.164], [0.237, 8.784, 6.912], [10.162, 9.028, 6.324], [9.483, 9.942, 11.351], [2.596, 9.097, 4.073], [6.81, 6.839, 0.142], [2.416, 12.358, 9.375], [11.716, 12.405, 7.434], [0.069, 12.16, 5.938]], "Sb": [[5.99, 13.399, 1.942], [0.103, 13.74, 9.896], [8.566, 12.671, 3.191], [10.873, 7.196, 4.281], [12.968, 6.256, 12.938], [1.861, 3.391, 2.357], [7.674, 7.446, 9.8], [10.148, 1.424, 11.35], [2.852, 9.034, 6.822], [4.808, 10.297, 10.649], [6.467, 6.708, 5.508], [5.98, 1.989, 3.465]], "Se": [[3.285, 1.843, 12.211], [7.817, 5.114, 1.916], [7.625, 2.069, 6.495], [1.274, 13.685, 0.814], [0.51, 6.397, 10.391], [8.216, 12.068, 9.939], [2.241, 10.26, 10.686], [8.053, 0.88, 12.882], [8.158, 9.273, 7.785], [2.308, 5.933, 5.471], [2.648, 10.758, 0.718], [6.541, 2.471, 10.197], [12.545, 3.446, 9.127], [0.087, 8.619, 13.443], [10.681, 7.49, 12.297], [5.076, 12.272, 12.492], [2.482, 5.399, 13.43], [13.032, 6.646, 7.056], [10.877, 8.614, 2.139], [13.517, 2.823, 12.689], [8.477, 10.881, 13.55], [3.203, 1.426, 8.517], [9.597, 2.136, 2.523], [11.717, 5.22, 1.711], [11.613, 11.137, 11.387], [9.972, 11.427, 6.11], [7.626, 5.485, 12.05], [1.2, 7.496, 2.908], [4.175, 5.336, 9.997], [13.1, 9.765, 8.894], [8.062, 10.099, 3.133], [13.139, 10.023, 5.034], [12.676, 3.945, 4.86], [5.855, 12.552, 7.517], [5.208, 8.679, 12.637], [10.977, 0.88, 6.971], [4.707, 8.351, 3.044], [12.055, 11.608, 1.017], [9.695, 5.239, 7.18]]}}, "run_times": ["melt and quench on a learned NEP in LAMMPS, and an anneal on PET-MAD-S 1.6, 6 runs (100 atoms): 762 to 1,292 s each on 4 vCPUs (AMD EPYC, Intel Xeon).", "r²SCAN+rVV10 relaxation in VASP, 6 runs (100 atoms): 373 to 1,110 s each on 16 vCPUs (AMD EPYC, Intel Xeon).", "r²SCAN response to a field in VASP, 2 runs (100 atoms): 2,475 to 3,101 s each on 16 vCPUs (AMD EPYC).", "r²SCAN+rVV10 force constants in VASP, 2 runs (100 atoms): 438 to 785 s each on 16 vCPUs (AMD EPYC).", "r²SCAN+rVV10 elastic constants in VASP, 6 runs (100 atoms): 702 to 1,877 s each on 16 vCPUs (AMD EPYC, Intel Xeon).", "HSE06 levels in VASP, 4 runs (100 atoms): 133 to 251 s each on 16 vCPUs (AMD EPYC, Intel Xeon).", "r²SCAN optical spectrum in VASP, 4 runs (100 atoms): 392 to 741 s each on 16 vCPUs (AMD EPYC, Intel Xeon).", "r²SCAN response to a field in VASP, with no result, 2 runs: 144 to 151 s each on 16 vCPUs (AMD EPYC)."]}